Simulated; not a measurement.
{"formula": "CuInSe2", "space_group": "I-42d", "property": "point defect", "of": {"defect": "Se on In's site"}, "method": {"name": "r²SCAN supercell at one k-point, searched from several starting structures in PBEsol, corrected for its size, and set against HSE06's band edges, with the energies of the states that are stable or nearly so from a larger supercell of 128 atoms", "program": "VASP 6.6.1, with our DFT code for the band edges and the permittivity, and pydefect 0.10.1 for the correction", "known_error": "This sort of defect wasn't checked systematically, but donors' levels deeper than 0.1 eV were 0.4 eV from measured ones on average, and anion vacancies' 0.6 eV; formation energies were 0.5 eV off for Schottky and Frenkel pairs, nearly all in halides, and a like calculation of neutral oxygen vacancies was 0.8 eV off; those tests had no larger supercell and no host whose gap r²SCAN closes."}, "notes": ["Charges from +3 to −3 were calculated, in a supercell of 48 atoms whose images lie 10.9 Å apart. There, at one mean-value k-point, away from Γ, VASP relaxed 24 defect structures with PBEsol, and then, with r²SCAN, the best at each charge that the defect held. A relaxation stops, often at its first step in the second functional, once it is predicted to gain under 4 meV more in the first or 8 meV in the second, and that gain is counted. One that runs out of steps may have up to 50 meV left. The size correction (after Kumagai and Oba) uses a static permittivity of 14.3 to 14.7 by axis, from our DFT code's perturbation theory with r²SCAN. That functional gives this crystal next to no gap, so the permittivity is a rough one, from a coarse k-mesh that avoids the points of high symmetry.", "The remaining notes are on the crystal's structure and ground state.", "r²SCAN puts Cu's and Ag's filled d levels too high, so such a compound's gap is typically 0.6 to 1.1 eV too narrow, and can close."], "caution": "Some of these results are doubtful; see the notes after them.", "structure": {"cell": {"a": 5.803, "c": 11.67}, "sites": [["Cu", "4a", 0, 0, 0], ["In", "4b", 0, 0, 0.5], ["Se", "8d", 0.2205, 0.25, 0.125]], "relaxed_in": "r²SCAN", "starting_structure": "a measured one from the Crystallography Open Database"}, "values": {"host_band_gap_eV": 0.76, "stable_charges": [1, 0, -1], "transition_levels": [{"charges": "+1/0", "above_valence_band_eV": 0.4, "below_conduction_band_eV": 0.36}, {"charges": "0/-1", "above_valence_band_eV": 0.67, "below_conduction_band_eV": 0.08}], "formation_energy_with_fermi_level_at_valence_band_top_eV": {"+1": 0.94, "0": 1.34, "-1": 2.01, "-2": 3.22}, "formation_energy_with_fermi_level_in_mid_gap_eV": 1.32, "growth_for_these_energies": {"favours_the_defect": "most", "chemical_potentials_from_elements_at_0_K_eV": {"Se": 0.0, "In": -1.78}, "in_equilibrium_with": ["elemental Se", "solid Cu₂InSe₃ from OQMD"]}, "opposite_growth": {"chemical_potentials_from_elements_at_0_K_eV": {"Se": -0.87, "In": -0.49}, "in_equilibrium_with": ["elemental Cu", "solid InSe from the Materials Project"], "adds_to_formation_energy_eV": 2.16}, "unpaired_electrons": {"+1": 0, "0": 1, "-1": 0}, "capture_of_a_carrier": {"charge_before": 0, "captures": "hole", "zero_phonon_line_eV": 0.4, "relaxation_energy_eV": 0.11, "mean_phonon_energy_meV": 9, "huang_rhys_factor": 11.5, "classical_barrier_to_nonradiative_capture_eV": 0.19, "emission_peak_if_radiative_eV": 0.29, "emission_width_at_300_K_eV": 0.18}}, "ground_state": {"method": "r²SCAN", "program": "our DFT code", "energy_above_hull_meV_per_atom": 0, "magnetic_order": "none"}, "notes_on_the_results": {"notes": ["Aligned by the mean electrostatic potential, HSE06's valence-band top lies 0.56 eV below r²SCAN's, and its conduction-band bottom 0.15 eV above r²SCAN's, whose gap is 0.04 eV with the supercell's settings. Since its bands meet or nearly do, r²SCAN's edges needn't be the same states as HSE06's, so whatever rests on them is rough. Unless it is said below, a deep level stays put while those edges move, so its depth changes by that edge's shift.", "With r²SCAN, VASP also relaxed the states that are stable or nearly so in a larger supercell, of 128 atoms whose images lie 16.4 Å apart, and corrected them likewise. That changed their energies by −0.02 eV at +1, +0.04 eV at 0 and −0.02 eV at −1. The results include those changes, while the structures, the relaxation that follows a capture and any other state's energy are the first cell's. Counting from the valence-band top, the first cell alone gave (+1/0) at 0.35 eV; (0/−1) at 0.73 eV.", "At a charge of +1, it has 4 Se at 2.66 to 2.69 Å, where In had 4 Se at 2.62 Å. At a charge of 0, with one unpaired electron and 57% of the atoms' spin on two Se and one Cu, it has 3 Se at 2.60 to 2.63 Å, where In had 4 Se at 2.62 Å, and lies 0.7 Å off the site. At a charge of −1, it has 3 Se at 2.60 to 2.67 Å and 1 In at 3.17 Å, where In had 4 Se at 2.62 Å, and lies 0.9 Å off the site.", "At a charge of 0 the defect can capture a hole from the valence-band top, which frees 0.40 eV. The atoms then move, by 5.8 amu^½ Å in mass-weighted distance, and give 0.11 eV to phonons, so the emission peaks at 0.29 eV. By the forces that set off that motion, the phonons' mean energy is 9 meV, and so the Huang–Rhys factor is 12. That makes the band 0.08 eV wide at half its height in the cold, and 0.18 eV at 300 K. The two states' parabolas cross 0.19 eV up, which is the classical barrier to capture without light. Any error in HSE06's gap passes into these energies. Stiff modes rule the phonons' mean energy, so the Huang–Rhys factor is a lower bound. In our tests in GaN, this method's emission peaks were 0.15 to 0.9 eV too low.", "Not every starting structure settled in the search for a distortion that traps an electron at a charge of +1, so a lower state at a charge of 0 may have been missed.", "With the Fermi level at the valence-band top, the formation energy is 4.62 eV at a charge of −3. By these runs that charge is never stable, and in a larger cell the defect may not keep it.", "At a charge of −2, where it isn't stable, the last carriers may be the band's own, which only so small a cell holds near the defect. The level (+1/0) lies inside r²SCAN's own valence band, and would leave the gap if it moved with that edge to HSE06's. The level (0/−1) lies inside r²SCAN's own conduction band, and would leave the gap if it moved with that edge to HSE06's. The depth of the level (0/−1) is nearly all the valence-band top's move to HSE06's and the size correction, so it may in truth be shallow. The level (0/−1) lies so near the conduction-band bottom that the charge −1 may not be stable. Only the nearest neighbours are listed, so longer bonds may be left out."]}, "run_times": {"this_property": ["Our DFT code, r²SCAN single point (8 atoms, 75 k-points): 8 s on 4 vCPUs (AMD EPYC).", "Our DFT code, HSE06 single point with band energies, 2 runs (8 atoms, 75 k-points): 48 s (bands at 1 k-point) and 62 s (bands at 3 k-points) on 16 vCPUs (AMD EPYC).", "Our DFT code, HSE06 single point (8 atoms, 75 k-points): 34 s on 16 vCPUs (AMD EPYC).", "Our DFT code, r²SCAN single point with band energies (8 atoms, 5×5×5 k-mesh, bands at 4 k-points): 9 s on 4 vCPUs (AMD EPYC).", "Our DFT code, r²SCAN DFPT permittivity and Born charges with their ground state (8 atoms, 75 k-points): 13 min on 4 vCPUs (AMD EPYC).", "Our DFT code, r²SCAN DFPT Γ-point phonons with their ground state (8 atoms, 75 k-points): 11 min on 16 vCPUs (AMD EPYC).", "pydefect, finite-size charge corrections, 29 runs: 2 to 4 s each on 4 vCPUs, summing to 63 s.", "Its runs, timed or not, include those on the perfect crystal, and any on an element, but not those behind its hull of competing phases."]}}